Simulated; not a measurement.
{"formula": "SrPd4BiAs2", "space_group": "P4/mmm", "property": "plasma frequency and Fermi velocity", "method": {"name": "r²SCAN", "program": "The DFT code and BoltzTraP2 26.3.1", "known_error": "In our tests on 28 metals, its plasma frequencies missed the measured ones by 13% in the median and were mostly too high, most of all in the magnets Fe and FeSn, at 1.7 and 2.6 times the measured."}, "notes": ["BoltzTraP2 interpolated the bands from 135 irreducible k-points. The sums over the Fermi surface are at 300 K, without spin–orbit coupling. The plasma frequency is Drude's, unscreened. All electrons are taken to have one mean free path λ, which isn't calculated. Correlations that make electrons heavier are left out."], "values": {"plasma_frequency_eV": 4.47, "rms_fermi_velocity_1e5_m_per_s": 6.05, "resistivity_times_mean_free_path_1e-16_ohm_m2": 15.4, "lowest_plasma_frequency_eV": 3.93, "highest_plasma_frequency_eV": 4.72, "resistivity_times_mean_free_path_along_best_axis_1e-16_ohm_m2": 13.9, "resistivity_times_mean_free_path_along_worst_axis_1e-16_ohm_m2": 19.6}, "structure": {"cell": {"a": 4.474, "c": 8.172}, "sites": [["Sr", "1a", 0, 0, 0], ["Pd", "4i", 0, 0.5, 0.298], ["Bi", "1b", 0, 0, 0.5], ["As", "2h", 0.5, 0.5, 0.1563]], "relaxed_in": "r²SCAN", "starting_structure": "a calculated one from the Alexandria database"}, "ground_state": {"method": "r²SCAN", "program": "dft", "energy_above_hull_meV_per_atom": 90, "magnetic_order": "none"}, "notes_on_the_results": {"notes": ["The plasma frequency is 4.72 eV in the ab plane and 3.93 along c, with a root mean square of 4.47. On their own k-mesh, these sums have 0.43 states per eV and atom at the Fermi level.", "The resistivity times λ is 13.9 × 10⁻¹⁶ Ω m² in the ab plane and 19.6 along c, with a harmonic mean of 15.4."]}, "run_times": {"this_property": ["r²SCAN single point with band energies, 2 runs (8 atoms, 294 k-points): 17 s (bands at 135 k-points) and 23 s (bands at 56 k-points) on 4 vCPUs (Intel Xeon).", "r²SCAN single point with band energies (8 atoms, 294 k-points, bands at 320 k-points): 14 s on 16 vCPUs (AMD EPYC).", "BoltzTraP2, band interpolation and Boltzmann transport, 2 runs (8 atoms, 5 bands): 5 s (56 irreducible k-points) and 6 s (135 irreducible k-points) on 4 vCPUs (AMD EPYC).", "Together these used 7.1 vCPU-minutes."]}}